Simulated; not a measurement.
{"film": "amorphous MgAl₂O₄", "guest": "Zr", "method": "Plane-wave PAW DFT in our DFT code, at Γ, in fixed periodic cells with one added atom of the guest. Many starts were proposed by a learned potential, and r²SCAN found every structure here, with a cutoff of 330 eV, coarse grids and a held total spin. Energies are single points at those structures, with a free spin and the program's search for lower electronic states, in r²SCAN, r²SCAN+rVV10 and PBEsol at 570 eV, and in HSE06 and DD-PBE0 at 510 eV. (The cutoffs are smooth, and the program's warnings quote their upper ends, 10% higher.) Another method may prefer another site, spin or path than r²SCAN's. DD-PBE0 is PBE0 with 1/ε∞ of exact exchange, here 0.36. A full shell with a wide gap was tested for a magnetic state only in r²SCAN. There is no spin–orbit coupling, and no thermal or zero-point term. A cell's highest filled and lowest empty Kohn–Sham levels are given where they lie at the guest, shifted for its images, which can put them outside the gap.", "cells": "The film is modelled by 6 periodic cells, with no surface, which were chosen from 8 for a low energy and a wide gap. First the learned potential PET-MAD-S 1.6 quenched them from the melt at a median rate of about 60 K/ps, with springs to keep hot anions from pairing. r²SCAN, in an earlier build of our DFT code, then aged each by keeping whichever of over 100 local disturbances lowered it, and r²SCAN+rVV10 relaxed it to zero stress. This record uses 2 of them.", "check_against_measurements": "We found no measured energy of solution or charge level to check these against. Ten ions' bonds in silica, two silicate glasses and As₂Se₃ were a mean of 3.7% from those in X-ray absorption, and mostly too long, which missed our mark of 3%. The measured ions have compensating charges nearby, which these lack, and six are in a glass of another composition.", "known_errors": "Cells scatter by a median 0.14 eV, and in 10 trials another seed's first search moved the stablest energy by a mean of 0.15 eV (each about 6% of a typical one), and at worst by 0.65 eV. In cells four times as large, 9 energies at charge +1 moved by a mean of 0.02 eV (about 1%), 16 at +2 by 0.10 eV (2%), and 10 at higher charges by 0.25 eV (5%), and at worst by 0.53 eV. About a tenth of charged sites have a potential that is centred away from the guest, and can be further off. VASP's r²SCAN, at the same structures, differed from 21 energies of solution by a mean of 0.04 eV (1.5%). A search twice as hard found a site over 0.1 eV lower for 16 of 81 charges, and ended that much higher for 3. Real films have rarer and deeper sites, and other defects, than a few small cells do, and their density may differ.", "film_alone": {"atoms_in_a_cell": {"Al": 30, "Mg": 15, "O": 60}, "density_g_per_cm3": 3.11, "r²SCAN_permittivity_at_Γ_as_a_median_of_three_cells": {"static": 8.49, "optical": 2.79}, "gap_at_Γ_eV": {"r²SCAN": 4.29, "r²SCAN+rVV10": 4.22, "PBEsol": 3.54, "HSE06": 5.33, "DD-PBE0": 7.17}}, "definitions": "An energy of solution is that of moving one atom from its own crystal (hcp Zr, relaxed in each semilocal method on a dense mesh), or from the vacuum, to the lowest site found in a cell. Any electrons go to or from the middle of that method's gap. A real contact sets another Fermi level, and each eV higher adds the charge × 1 eV, so a negative energy needn't mean that the metal dissolves. A charge is the whole cell's, and needn't be the guest's oxidation state. Its images are corrected by Kumagai and Oba's scheme. Charges from 0 to +4 were tried. A learned potential relaxed over 100 starts in a cell, in its voids and its bonds, and at each charge r²SCAN relaxed the lowest few and some others. In cell 1 r²SCAN also started from low sites found there for Pb, Ir and Ni. In cell 2 r²SCAN also started from low sites found there for Os, Ge and Sn. The guest replaces no atom, so a slow reaction with the film could end lower. A charge has values only if r²SCAN leaves no loose electron, hole or spin in the film in at least half of the cells, though the film's own bonds may take up or give a pair of electrons. A level under 0 or over the gap lies in a band. Two of the film's atoms count as bonded up to 0.33 Å over their covalent radii's sum, unless both are Si, Ge, B or P and they share two or more N, O or C neighbours. A bond is listed as broken or made only if their distance also changes by over 0.5 Å, and a metal's contacts with metals, Si or Ge aren't listed.", "stablest_charge_at_mid-gap": {"r²SCAN": "+4", "r²SCAN+rVV10": "+4", "PBEsol": "+4", "HSE06": "+4", "DD-PBE0": "+4"}, "its_mean_energy_of_solution_eV": {"from_its_crystal": {"r²SCAN": -1.85, "r²SCAN+rVV10": -2.15, "PBEsol": -2.3}, "from_the_free_atom": {"r²SCAN": -7.52, "r²SCAN+rVV10": -8.11, "PBEsol": -9.09, "HSE06": -8.77, "DD-PBE0": -9.55}}, "references'_moments_μB": {"the_free_atom": 4.0}, "mean_charge_levels_over_the_valence_edge_eV": {"r²SCAN": {"+4/+3": 2.62, "+3/+2": 3.15, "+2/+1": 3.3, "+1/0": 3.75}, "r²SCAN+rVV10": {"+4/+3": 2.58, "+3/+2": 3.14, "+2/+1": 3.29, "+1/0": 3.74}, "PBEsol": {"+4/+3": 2.24, "+3/+2": 2.76, "+2/+1": 3.03, "+1/0": 3.33}, "HSE06": {"+4/+3": 3.5, "+3/+2": 4.0, "+2/+1": 4.13, "+1/0": 4.6}, "DD-PBE0": {"+4/+3": 4.64, "+3/+2": 5.17, "+2/+1": 5.22, "+1/0": 5.76}}, "methods_agree_on": {"the_stablest_charge": true, "the_sign_from_its_crystal": true, "the_sign_from_the_free_atom": true}, "by_charge": {"0": {"mean_from_its_crystal_eV": {"r²SCAN": 2.4, "r²SCAN+rVV10": 2.17, "PBEsol": 2.0}, "mean_from_the_free_atom_eV": {"r²SCAN": -3.27, "r²SCAN+rVV10": -3.78, "PBEsol": -4.79, "HSE06": -3.2, "DD-PBE0": -3.1}, "r²SCAN_lowest_sites": {"cell 1": {"from_its_crystal_eV": 2.73, "film's_bonds_changed": {"broken": {"Al–O": 4, "Mg–O": 7}, "made": {"Al–O": 6, "Mg–O": 10}}, "neighbours_Å": "O 2.11, O 2.13, O 2.17, O 2.36, O 2.41, O 2.81, Al 2.83", "guest's_Bader_charge_e": 1.66, "cell's_moment_μB": 0, "highest_filled_level": {"over_the_film's_valence_edge_eV": 3.31, "share_on_the_guest": 0.29}, "atoms_within_3.6_Å_of_the_guest_xyz": "O -1.23 1.70 0.24; O -1.28 -0.39 -1.66; O 1.97 -0.68 0.59; O -0.16 0.54 2.29; O -0.21 -2.40 0.15; Mg -2.15 -1.72 -0.47; O -2.57 -0.42 1.07; Al 1.30 1.56 -1.97; Al -1.80 1.13 1.88; Al 2.28 -0.94 -1.41; Al 0.01 2.95 0.05; Al 1.55 -2.45 0.79; Al -0.30 -0.62 -3.15; Mg 3.29 0.91 0.59; O -0.15 3.00 -1.80; O 3.08 0.88 -1.51; O 2.12 -2.76 -0.89"}, "cell 2": {"from_its_crystal_eV": 2.06, "film's_bonds_changed": {"broken": {"Al–O": 2, "Mg–O": 4}, "made": {"Mg–O": 5}}, "neighbours_Å": "O 2.04, O 2.31, O 2.32, O 2.36, O 2.50", "cell's_moment_μB": 2.0, "guest's_Hirshfeld_moment_μB": 1.21, "highest_filled_level": {"over_the_film's_valence_edge_eV": 3.91, "share_on_the_guest": 0.56}, "atoms_within_3.6_Å_of_the_guest_xyz": "O -0.14 -1.66 -1.17; O 0.90 2.06 -0.53; O -0.20 0.54 2.25; O 2.21 -0.21 0.81; O -2.05 0.00 -1.43; Al -1.82 1.23 1.78; Al -0.49 -2.77 0.33; O 0.29 0.57 -2.95; Mg 1.75 0.92 2.36; Al -1.36 1.09 -2.58; Al -0.44 -1.16 2.87; Mg 1.99 -2.14 1.29; Al -1.87 -1.79 -1.87; Mg 0.78 -1.55 -2.89; O 2.73 -0.51 -1.99; Mg 2.02 1.45 -2.38; O -3.12 0.08 1.45; Al 3.46 -0.04 -0.43; O -1.83 2.81 1.10"}}}, "+1": {"mean_from_its_crystal_eV": {"r²SCAN": 0.79, "r²SCAN+rVV10": 0.54, "PBEsol": 0.43}, "mean_from_the_free_atom_eV": {"r²SCAN": -4.88, "r²SCAN+rVV10": -5.42, "PBEsol": -6.36, "HSE06": -5.13, "DD-PBE0": -5.28}, "r²SCAN_lowest_sites": {"cell 1": {"from_its_crystal_eV": 1.02, "charge_correction_in_that_eV": 0.17, "film's_bonds_changed": {"broken": {"Al–O": 1, "Mg–O": 4}, "made": {"Al–O": 3, "Mg–O": 7}}, "neighbours_Å": "O 2.11, O 2.16, O 2.21, O 2.32, O 2.42, O 2.45, Al 2.86", "guest's_Bader_charge_e": 1.74, "cell's_moment_μB": 1.0, "guest's_Hirshfeld_moment_μB": 0.6, "highest_filled_level": {"over_the_film's_valence_edge_eV": 3.19, "share_on_the_guest": 0.52}, "atoms_within_3.6_Å_of_the_guest_xyz": "O -1.64 -0.56 -1.21; O 1.98 0.40 -0.77; O -0.49 -2.13 0.36; O 1.23 -0.72 1.83; O 0.01 2.01 -1.34; O 1.00 1.86 1.24; Al -2.21 -1.72 0.15; Al -2.44 1.40 0.48; Al 1.78 2.18 -0.49; Al 0.63 0.63 2.89; Al 0.88 -2.51 1.54; Mg -1.72 1.29 -2.24; Al -0.29 3.02 1.72"}, "cell 2": {"from_its_crystal_eV": 0.57, "charge_correction_in_that_eV": 0.27, "film's_bonds_changed": {"broken": {"Al–O": 1, "Mg–O": 3}, "made": {"Mg–O": 4}}, "neighbours_Å": "O 1.98, O 2.22, O 2.30, O 2.35, O 2.36, O 2.89", "guest's_Bader_charge_e": 1.97, "cell's_moment_μB": 1.0, "guest's_Hirshfeld_moment_μB": 0.72, "highest_filled_level": {"over_the_film's_valence_edge_eV": 2.93, "share_on_the_guest": 0.64}, "atoms_within_3.6_Å_of_the_guest_xyz": "O -0.09 -1.68 -1.03; O 0.82 2.01 -0.43; O 2.16 -0.35 0.71; O -2.01 -0.02 -1.22; O -0.23 0.50 2.30; O 0.25 0.53 -2.83; Al -0.47 -2.80 0.53; Al -1.86 1.21 1.99; Mg 1.78 0.72 2.34; Al -1.42 1.03 -2.50; Al -1.89 -1.82 -1.73; Al -0.48 -1.20 2.99; Mg 0.74 -1.56 -2.82; O 2.67 -0.63 -1.90; Mg 1.98 1.43 -2.31; O -1.81 2.64 1.05; O -3.12 0.06 1.57; Al 3.51 0.01 -0.46; Mg 2.60 -2.40 0.29; Al 0.08 3.21 -1.51"}}}, "+2": {"mean_from_its_crystal_eV": {"r²SCAN": -0.36, "r²SCAN+rVV10": -0.64, "PBEsol": -0.83}, "mean_from_the_free_atom_eV": {"r²SCAN": -6.03, "r²SCAN+rVV10": -6.6, "PBEsol": -7.62, "HSE06": -6.6, "DD-PBE0": -6.91}, "r²SCAN_lowest_sites": {"cell 1": {"from_its_crystal_eV": -0.36, "charge_correction_in_that_eV": 0.74, "film's_bonds_changed": {"broken": {"Al–O": 1, "Mg–O": 5}, "made": {"Al–O": 2, "Mg–O": 8}}, "neighbours_Å": "O 2.09, O 2.12, O 2.16, O 2.16, O 2.31, O 2.55, Al 2.94", "guest's_Bader_charge_e": 2.15, "cell's_moment_μB": 0, "highest_filled_level": {"over_the_film's_valence_edge_eV": 1.32, "share_on_the_guest": 0.28}, "lowest_empty_level": {"over_the_film's_valence_edge_eV": 3.62, "share_on_the_guest": 0.34}, "atoms_within_3.6_Å_of_the_guest_xyz": "O -1.65 -0.50 -1.18; O 1.95 0.44 -0.70; O 0.93 -0.61 1.85; O -0.59 -2.03 0.46; O -0.11 1.97 -1.20; O 1.00 1.92 1.34; Al -2.31 -1.66 0.15; Al 1.79 2.23 -0.36; Al -2.49 1.45 0.56; Al 0.75 -2.46 1.67; Mg -1.81 1.33 -2.18; Al 0.61 0.72 3.02; Al -0.31 3.07 1.77; O -0.53 -2.53 -2.49; Al 3.60 0.03 0.01"}, "cell 2": {"from_its_crystal_eV": -0.37, "charge_correction_in_that_eV": 0.93, "film's_bonds_changed": {"broken": {"Al–O": 1, "Mg–O": 2}, "made": {"Mg–O": 4}}, "neighbours_Å": "O 1.94, O 2.10, O 2.25, O 2.26, O 2.26, O 3.00", "guest's_Bader_charge_e": 2.33, "cell's_moment_μB": 0, "lowest_empty_level": {"over_the_film's_valence_edge_eV": 3.23, "share_on_the_guest": 0.64}, "atoms_within_3.6_Å_of_the_guest_xyz": "O -0.08 -1.59 -1.11; O 2.02 -0.21 0.53; O -0.32 0.60 2.15; O -1.93 0.11 -1.18; O 0.70 2.10 -0.48; Al -0.52 -2.74 0.46; Mg 1.75 0.86 2.25; O 0.20 0.65 -2.92; Al -1.93 1.43 2.00; Al -1.92 -1.70 -1.79; Al -1.45 1.15 -2.54; Al -0.55 -1.05 2.98; O 2.57 -0.60 -1.98; Mg 0.69 -1.44 -2.92; O -3.06 0.19 1.50; Mg 1.89 1.57 -2.38; Mg 2.58 -2.31 0.10; O -1.87 2.79 0.98; O 1.05 -3.43 0.23"}}}, "+3": {"mean_from_its_crystal_eV": {"r²SCAN": -1.37, "r²SCAN+rVV10": -1.68, "PBEsol": -1.83}, "mean_from_the_free_atom_eV": {"r²SCAN": -7.04, "r²SCAN+rVV10": -7.63, "PBEsol": -8.62, "HSE06": -7.93, "DD-PBE0": -8.49}, "r²SCAN_lowest_sites": {"cell 1": {"from_its_crystal_eV": -1.14, "charge_correction_in_that_eV": 1.77, "film's_bonds_changed": {"broken": {"Mg–O": 6}, "made": {"Al–O": 2, "Mg–O": 6}}, "neighbours_Å": "O 2.03, O 2.07, O 2.10, O 2.15, O 2.21, O 2.27, O 2.38", "cell's_moment_μB": 1.0, "guest's_Hirshfeld_moment_μB": 0.01, "atoms_within_3.6_Å_of_the_guest_xyz": "O 0.65 -0.35 -1.89; O 0.78 0.09 1.92; O -1.15 1.75 0.09; O -1.19 -1.33 1.19; O 1.22 -1.81 0.34; O -1.81 -0.62 -1.23; O 1.85 1.48 -0.21; Al 0.48 -1.74 2.22; Al -2.47 1.14 -1.12; Al 0.08 1.54 2.57; Al -0.83 -0.16 -2.93; Mg 1.24 -2.29 -1.71; Mg 2.24 0.82 -2.06; Al -3.01 -1.26 0.23; O -1.39 1.51 -2.55; O -3.33 0.53 0.41; O -1.69 1.13 2.84; O 0.66 2.97 1.70; Al 1.51 3.23 0.15; Al 3.24 1.19 0.96"}, "cell 2": {"from_its_crystal_eV": -1.61, "charge_correction_in_that_eV": 1.42, "film's_bonds_changed": {"broken": {"Al–O": 2, "Mg–O": 12}, "made": {"Al–O": 4, "Mg–O": 10}}, "neighbours_Å": "O 2.06, O 2.10, O 2.11, O 2.12, O 2.15, O 2.26, Mg 3.13", "guest's_Bader_charge_e": 2.18, "cell's_moment_μB": 1.0, "guest's_Hirshfeld_moment_μB": 0.41, "highest_filled_level": {"over_the_film's_valence_edge_eV": 2.03, "share_on_the_guest": 0.33}, "atoms_within_3.6_Å_of_the_guest_xyz": "O 0.03 1.25 1.63; O 2.01 0.31 -0.53; O -0.65 -0.56 -1.93; O 0.88 -1.93 0.11; O -1.47 -1.00 1.20; O 0.16 1.89 -1.22; Al -0.50 1.04 -2.63; Al 2.25 -1.69 -1.01; Al -2.70 -1.39 0.02; Mg -2.65 1.51 -0.71; Al 1.30 0.75 2.76; Al 1.98 2.17 -1.16; Al -0.88 -1.42 2.81; Al -1.53 2.05 2.14; O -2.13 -2.61 -1.04; Al 3.50 0.46 0.49; Al 0.48 -3.40 1.05; Al -1.41 -2.04 -2.60"}}}, "+4": {"mean_from_its_crystal_eV": {"r²SCAN": -1.85, "r²SCAN+rVV10": -2.15, "PBEsol": -2.3}, "mean_from_the_free_atom_eV": {"r²SCAN": -7.52, "r²SCAN+rVV10": -8.11, "PBEsol": -9.09, "HSE06": -8.77, "DD-PBE0": -9.55}, "r²SCAN_lowest_sites": {"cell 1": {"from_its_crystal_eV": -1.78, "charge_correction_in_that_eV": 3.01, "film's_bonds_changed": {"broken": {"Mg–O": 5}, "made": {"Mg–O": 7}}, "neighbours_Å": "O 2.03, O 2.09, O 2.13, O 2.17, O 2.22, O 2.25, O 2.37", "guest's_Bader_charge_e": 2.67, "cell's_moment_μB": 0, "atoms_within_3.6_Å_of_the_guest_xyz": "O 0.55 -0.30 -1.93; O 0.78 0.09 1.94; O -1.15 1.79 0.13; O -1.09 -1.41 1.23; O 1.52 -1.62 0.03; O -1.86 -0.58 -1.14; O 1.80 1.52 -0.18; Al 0.41 -1.70 2.39; Al -2.50 1.19 -1.05; Al 0.07 1.56 2.58; Al -0.92 -0.10 -2.94; Mg 2.17 0.84 -2.03; Mg 1.10 -2.27 -1.81; Al -3.07 -1.19 0.24; O -1.48 1.56 -2.52; O -3.35 0.59 0.48; O -1.69 1.15 2.87; O 0.67 3.04 1.75; Al 1.43 3.27 0.17; Al 3.21 1.25 0.99"}, "cell 2": {"from_its_crystal_eV": -1.91, "charge_correction_in_that_eV": 2.99, "film's_bonds_changed": {"broken": {"Al–O": 1, "Mg–O": 4}, "made": {"Al–O": 3, "Mg–O": 4}}, "neighbours_Å": "O 2.00, O 2.07, O 2.08, O 2.09, O 2.15, O 2.20", "guest's_Bader_charge_e": 2.69, "cell's_moment_μB": 0, "atoms_within_3.6_Å_of_the_guest_xyz": "O 0.88 0.05 1.80; O -1.69 -0.92 0.76; O 1.93 0.22 -0.76; O -0.06 2.09 0.18; O 0.41 -1.78 -1.14; O -1.49 0.62 -1.49; Al -2.92 0.18 0.08; Al 2.22 -1.69 -1.01; Al -1.42 2.44 -0.93; Mg 2.72 0.47 1.16; Al -1.24 -1.94 2.17; O 0.30 -2.69 1.64; O -2.77 1.92 0.26; Al 0.82 3.13 1.25; Al 2.67 1.12 -2.05"}}}}, "doubts": ["Some of these results are doubtful; see the notes after them."], "notes_on_the_results": {"doubts": ["At charge 0 in cell 2, in r²SCAN, r²SCAN+rVV10 and PBEsol, an electron lies in the film, away from the guest.", "At charge 0, the cells' sites rank quite differently in PBEsol than in r²SCAN, so the mean there is probably too high, and its levels unsure.", "At charge +1 in cell 2, in r²SCAN, r²SCAN+rVV10, PBEsol and HSE06, an electron lies in the film, away from the guest.", "At charge +3 in cell 1, in r²SCAN, r²SCAN+rVV10, PBEsol, HSE06 and DD-PBE0, an electron lies in the film, away from the guest."]}, "run_times": ["the guest's starting places, by geometry alone, 2 runs: 5 to 6 s each on 4 vCPUs (AMD EPYC 9755).", "relaxations with a learned potential, and not DFT, 20 runs (106 atoms): 7 to 26 s each on one shared H100.", "relaxations at each charge, in r²SCAN at the searches' cutoff, in our DFT code, 2 runs (106 atoms): 173 to 179 s each on one H100.", "relaxations at each charge, in r²SCAN at the searches' cutoff, in our DFT code, 11 runs (106 atoms): 91 to 566 s each on 4 vCPUs (AMD EPYC 9755).", "relaxations of the film with the guest taken out, in r²SCAN at the searches' cutoff, in our DFT code, 4 runs (105 atoms): 174 to 462 s each on 4 vCPUs (AMD EPYC 9755).", "single points in r²SCAN, with the search for lower states, in our DFT code, 4 runs (105 atoms): 80 to 214 s each on 8 vCPUs (AMD EPYC 9755).", "single points in r²SCAN, then r²SCAN+rVV10, then PBEsol, with the search for lower states, in our DFT code, 12 runs (105 to 106 atoms): 49 to 287 s each on 8 vCPUs (AMD EPYC, AMD EPYC 9755).", "single points in HSE06, then DD-PBE0, with the search for lower states, in our DFT code, 2 runs (105 atoms): 14 to 19 s each on one H200.", "single points in HSE06, then DD-PBE0, with the search for lower states, in our DFT code, 10 runs (106 atoms): 14 to 31 s each on one H100.", "the free atom in r²SCAN, in our DFT code (1 atoms): 1,480 s on 8 vCPUs (AMD EPYC 9755).", "the free atom in r²SCAN+rVV10, in our DFT code (1 atoms): 1,393 s on 8 vCPUs (AMD EPYC 9755).", "the free atom in PBEsol, in our DFT code (1 atoms): 1,204 s on 8 vCPUs (AMD EPYC 9755).", "the free atom in HSE06, in our DFT code (1 atoms): 2,988 s on 8 vCPUs (AMD EPYC 9755).", "the free atom in DD-PBE0, in our DFT code (1 atoms): 1,937 s on 8 vCPUs (AMD EPYC 9755).", "the guest's own crystal, relaxed in r²SCAN, in our DFT code (2 atoms): 22 s on 8 vCPUs (AMD EPYC 9755).", "the guest's own crystal, relaxed in r²SCAN+rVV10, in our DFT code (2 atoms): 23 s on 8 vCPUs (AMD EPYC 9755).", "the guest's own crystal, relaxed in PBEsol, in our DFT code (2 atoms): 19 s on 8 vCPUs (AMD EPYC 9755)."]}